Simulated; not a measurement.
{"formula": "Ag3F8", "space_group": "P2_1/c", "property": "infrared spectrum", "method": {"name": "r²SCAN, from the harmonic vibrations at Γ and the Born charges, with those charges from Berry phases, and with the electronic permittivity in HSE06", "program": "dft", "known_error": "In our tests of r²SCAN on 200 measured infrared and Raman lines of 41 crystals, half of the frequencies were within 1.6% and nine in ten within 7%, soft ones worst, but no intensity was compared with a measurement; none of those tests was on a magnet."}, "notes": ["In our tests HSE06's electronic permittivity was 5% below the measured one in MnO, and 7 to 25% below PBEsol+U's in four oxides.", "By symmetry, the optical modes are 15Ag + 15Bg, seen in Raman spectra alone; and 17Au + 16Bu, seen in infrared spectra alone.", "Only a few kinds of bond are examined in naming a mode's motion, so it may also stretch others.", "The magnetic order has less symmetry than the atoms, and the modes are averaged over its domains, so any splitting that it causes is left out.", "The lines are at their harmonic, transverse frequencies. Stability away from Γ wasn't calculated. Intensities are areas, averaged over directions and for a mole of the formula as it's written. A relative one has the largest as 100, and is null where symmetry forbids the line. Brackets give the direction of the field that is absorbed. Only the main shares of the kinetic energy are given.", "The remaining notes are on the crystal's structure and ground state.", "r²SCAN can choose the wrong magnetic order, or give one to a crystal that really has none."], "caution": "Some of these results are doubtful; see the notes after them.", "values": {"infrared_active_lines": 33, "strongest_line_cm-1": 559, "its_intensity_km_per_mol": 758, "total_intensity_km_per_mol": 2106, "highest_polar_longitudinal_frequency_cm-1": 620, "lines": [{"frequency_cm-1": 30, "symmetry": "Au (∥ b)", "relative_intensity": 0, "raman_active": false, "kinetic_energy": "Ag 67%, F 33%"}, {"frequency_cm-1": 41, "symmetry": "Ag", "relative_intensity": null, "raman_active": true, "kinetic_energy": "Ag 59%, F 41%"}, {"frequency_cm-1": 58, "symmetry": "Au (∥ b)", "relative_intensity": 0, "raman_active": false, "kinetic_energy": "Ag 66%, F 34%"}, {"frequency_cm-1": 60, "symmetry": "Bg", "relative_intensity": null, "raman_active": true, "kinetic_energy": "F 54%, Ag 46%"}, {"frequency_cm-1": 62, "symmetry": "Bg", "relative_intensity": null, "raman_active": true, "kinetic_energy": "Ag 54%, F 46%"}, {"frequency_cm-1": 63, "symmetry": "Ag", "relative_intensity": null, "raman_active": true, "kinetic_energy": "Ag 57%, F 43%"}, {"frequency_cm-1": 74, "symmetry": "Bu (⊥ b)", "relative_intensity": 1, "raman_active": false, "kinetic_energy": "Ag 69%, F 31%"}, {"frequency_cm-1": 82, "symmetry": "Au (∥ b)", "relative_intensity": 2, "raman_active": false, "kinetic_energy": "Ag 52%, F 48%"}, {"frequency_cm-1": 82, "symmetry": "Ag", "relative_intensity": null, "raman_active": true, "kinetic_energy": "F 72%, Ag 28%"}, {"frequency_cm-1": 92, "symmetry": "Bu (⊥ b)", "relative_intensity": 0, "raman_active": false, "kinetic_energy": "Ag 51%, F 49%"}, {"frequency_cm-1": 96, "symmetry": "Au (∥ b)", "relative_intensity": 0, "raman_active": false, "kinetic_energy": "F 80%, Ag 20%"}, {"frequency_cm-1": 104, "symmetry": "Bg", "relative_intensity": null, "raman_active": true, "kinetic_energy": "Ag 63%, F 37%"}, {"frequency_cm-1": 107, "symmetry": "Ag", "relative_intensity": null, "raman_active": true, "kinetic_energy": "F 68%, Ag 32%"}, {"frequency_cm-1": 115, "symmetry": "Bg", "relative_intensity": null, "raman_active": true, "kinetic_energy": "F 88%"}, {"frequency_cm-1": 116, "symmetry": "Au (∥ b)", "relative_intensity": 0, "raman_active": false, "kinetic_energy": "Ag 66%, F 34%"}, {"frequency_cm-1": 121, "symmetry": "Bu (⊥ b)", "relative_intensity": 0, "raman_active": false, "kinetic_energy": "Ag 55%, F 45%"}, {"frequency_cm-1": 133, "symmetry": "Bg", "relative_intensity": null, "raman_active": true, "kinetic_energy": "F 70%, Ag 30%"}, {"frequency_cm-1": 141, "symmetry": "Au (∥ b)", "relative_intensity": 6, "raman_active": false, "kinetic_energy": "Ag 52%, F 48%"}, {"frequency_cm-1": 142, "symmetry": "Bu (⊥ b)", "relative_intensity": 1, "raman_active": false, "kinetic_energy": "F 64%, Ag 36%"}, {"frequency_cm-1": 153, "symmetry": "Bu (⊥ b)", "relative_intensity": 2, "raman_active": false, "kinetic_energy": "Ag 54%, F 46%"}, {"frequency_cm-1": 166, "symmetry": "Ag", "relative_intensity": null, "raman_active": true, "kinetic_energy": "F 79%, Ag 21%"}, {"frequency_cm-1": 175, "symmetry": "Au (∥ b)", "relative_intensity": 0, "raman_active": false, "kinetic_energy": "F 53%, Ag 47%"}, {"frequency_cm-1": 179, "symmetry": "Bu (⊥ b)", "relative_intensity": 12, "raman_active": false, "kinetic_energy": "F 51%, Ag 49%"}, {"frequency_cm-1": 194, "symmetry": "Ag", "relative_intensity": null, "raman_active": true, "kinetic_energy": "F 80%, Ag 20%"}, {"frequency_cm-1": 196, "symmetry": "Bg", "relative_intensity": null, "raman_active": true, "kinetic_energy": "F 99%"}, {"frequency_cm-1": 209, "symmetry": "Bu (⊥ b)", "relative_intensity": 2, "raman_active": false, "kinetic_energy": "F 72%, Ag 28%"}, {"frequency_cm-1": 210, "symmetry": "Bg", "relative_intensity": null, "raman_active": true, "kinetic_energy": "F 87%"}, {"frequency_cm-1": 212, "symmetry": "Au (∥ b)", "relative_intensity": 2, "raman_active": false, "kinetic_energy": "F 89%"}, {"frequency_cm-1": 219, "symmetry": "Bu (⊥ b)", "relative_intensity": 1, "raman_active": false, "kinetic_energy": "F 88%"}, {"frequency_cm-1": 220, "symmetry": "Ag", "relative_intensity": null, "raman_active": true, "kinetic_energy": "F 88%"}, {"frequency_cm-1": 226, "symmetry": "Bg", "relative_intensity": null, "raman_active": true, "kinetic_energy": "F 95%"}, {"frequency_cm-1": 231, "symmetry": "Au (∥ b)", "relative_intensity": 0, "raman_active": false, "kinetic_energy": "F 74%, Ag 26%"}, {"frequency_cm-1": 237, "symmetry": "Ag", "relative_intensity": null, "raman_active": true, "kinetic_energy": "F 97%"}, {"frequency_cm-1": 238, "symmetry": "Bu (⊥ b)", "relative_intensity": 0, "raman_active": false, "kinetic_energy": "F 95%"}, {"frequency_cm-1": 240, "symmetry": "Au (∥ b)", "relative_intensity": 0, "raman_active": false, "kinetic_energy": "F 89%"}, {"frequency_cm-1": 245, "symmetry": "Ag", "relative_intensity": null, "raman_active": true, "kinetic_energy": "F 96%"}, {"frequency_cm-1": 252, "symmetry": "Bu (⊥ b)", "relative_intensity": 3, "raman_active": false, "kinetic_energy": "F 94%"}, {"frequency_cm-1": 262, "symmetry": "Bg", "relative_intensity": null, "raman_active": true, "kinetic_energy": "F 89%"}, {"frequency_cm-1": 271, "symmetry": "Au (∥ b)", "relative_intensity": 0, "raman_active": false, "kinetic_energy": "F 89%"}, {"frequency_cm-1": 276, "symmetry": "Ag", "relative_intensity": null, "raman_active": true, "kinetic_energy": "F 97%"}, {"frequency_cm-1": 286, "symmetry": "Bg", "relative_intensity": null, "raman_active": true, "kinetic_energy": "F 98%"}, {"frequency_cm-1": 309, "symmetry": "Ag", "relative_intensity": null, "raman_active": true, "kinetic_energy": "F 90%"}, {"frequency_cm-1": 320, "symmetry": "Bg", "relative_intensity": null, "raman_active": true, "kinetic_energy": "F 91%"}, {"frequency_cm-1": 326, "symmetry": "Bu (⊥ b)", "relative_intensity": 2, "raman_active": false, "kinetic_energy": "F 82%, Ag 18%", "motion": "stretches Ag–F"}, {"frequency_cm-1": 333, "symmetry": "Au (∥ b)", "relative_intensity": 0, "raman_active": false, "kinetic_energy": "F 81%, Ag 19%", "motion": "stretches Ag–F"}, {"frequency_cm-1": 340, "symmetry": "Bu (⊥ b)", "relative_intensity": 8, "raman_active": false, "kinetic_energy": "F 71%, Ag 29%", "motion": "stretches Ag–F"}, {"frequency_cm-1": 350, "symmetry": "Au (∥ b)", "relative_intensity": 0, "raman_active": false, "kinetic_energy": "F 74%, Ag 26%", "motion": "stretches Ag–F"}, {"frequency_cm-1": 420, "symmetry": "Ag", "relative_intensity": null, "raman_active": true, "kinetic_energy": "F 98%", "motion": "stretches Ag–F"}, {"frequency_cm-1": 428, "symmetry": "Bg", "relative_intensity": null, "raman_active": true, "kinetic_energy": "F 98%", "motion": "stretches Ag–F"}, {"frequency_cm-1": 456, "symmetry": "Au (∥ b)", "relative_intensity": 0, "raman_active": false, "kinetic_energy": "F 97%", "motion": "stretches Ag–F"}, {"frequency_cm-1": 463, "symmetry": "Bu (⊥ b)", "relative_intensity": 15, "raman_active": false, "kinetic_energy": "F 98%", "motion": "stretches Ag–F"}, {"frequency_cm-1": 481, "symmetry": "Ag", "relative_intensity": null, "raman_active": true, "kinetic_energy": "F 100%", "motion": "stretches Ag–F"}, {"frequency_cm-1": 487, "symmetry": "Bg", "relative_intensity": null, "raman_active": true, "kinetic_energy": "F 100%", "motion": "stretches Ag–F"}, {"frequency_cm-1": 491, "symmetry": "Bu (⊥ b)", "relative_intensity": 2, "raman_active": false, "kinetic_energy": "F 96%", "motion": "stretches Ag–F"}, {"frequency_cm-1": 507, "symmetry": "Au (∥ b)", "relative_intensity": 5, "raman_active": false, "kinetic_energy": "F 97%", "motion": "stretches Ag–F"}, {"frequency_cm-1": 545, "symmetry": "Ag", "relative_intensity": null, "raman_active": true, "kinetic_energy": "F 75%, Ag 25%", "motion": "stretches Ag–F"}, {"frequency_cm-1": 546, "symmetry": "Bg", "relative_intensity": null, "raman_active": true, "kinetic_energy": "F 72%, Ag 28%", "motion": "stretches Ag–F"}, {"frequency_cm-1": 551, "symmetry": "Bu (⊥ b)", "relative_intensity": 96, "raman_active": false, "kinetic_energy": "F 76%, Ag 24%", "motion": "stretches Ag–F"}, {"frequency_cm-1": 559, "symmetry": "Au (∥ b)", "relative_intensity": 100, "raman_active": false, "kinetic_energy": "F 75%, Ag 25%", "motion": "stretches Ag–F"}, {"frequency_cm-1": 563, "symmetry": "Au (∥ b)", "relative_intensity": 0, "raman_active": false, "kinetic_energy": "F 74%, Ag 26%", "motion": "stretches Ag–F"}, {"frequency_cm-1": 564, "symmetry": "Ag", "relative_intensity": null, "raman_active": true, "kinetic_energy": "F 75%, Ag 25%", "motion": "stretches Ag–F"}, {"frequency_cm-1": 578, "symmetry": "Bu (⊥ b)", "relative_intensity": 12, "raman_active": false, "kinetic_energy": "F 76%, Ag 24%", "motion": "stretches Ag–F"}, {"frequency_cm-1": 601, "symmetry": "Bg", "relative_intensity": null, "raman_active": true, "kinetic_energy": "F 75%, Ag 25%", "motion": "stretches Ag–F"}]}, "structure": {"cell": {"a": 4.952, "b": 11.155, "c": 6.961, "beta": 128.99}, "sites": [["Ag", "2a", 0, 0, 0], ["Ag", "4e", 0.2506, 0.1855, 0.5218], ["F", "4e", 0.0522, 0.7183, 0.7695], ["F", "4e", 0.0894, 0.0347, 0.3373], ["F", "4e", 0.4173, 0.1679, 0.208], ["F", "4e", 0.4621, 0.5928, 0.6711]], "relaxed_in": "r²SCAN", "starting_structure": "a measured one from the Crystallography Open Database"}, "ground_state": {"method": "r²SCAN", "program": "dft", "energy_above_hull_meV_per_atom": 0, "magnetic_order": "antiferromagnetic", "kind_of_order_is_decided_in_this_method": false}, "notes_on_the_results": {"notes": ["The second strongest line, at 551 cm⁻¹, is 96% as strong as the strongest, so a small error could make them change places.", "The Born charges, as means over directions and each element's atoms, are 2.44 for Ag and −0.92 for F. A line's dipole needn't follow from the mean Born charges, since their principal values run from 1.34 to 3.07 for Ag and from −2.00 to −0.23 for F.", "The polar mode at 30 cm⁻¹ is so soft that it would need more k-points than we allow.", "The remaining notes are on the crystal's structure and ground state.", "The magnetic order is undecided, since the lowest states are too close to rank with confidence.", "The gap depends on the order: in r²SCAN and on the same k-points, another state, with a net moment of 1.0 μB per formula unit, has a gap that is 0.11 eV narrower.", "Without a U, the gap in r²SCAN of a compound with moments on an open d shell can be several times too narrow."]}, "run_times": {"this_property": ["r²SCAN finite-difference Γ-point phonons with their ground state (44 atoms, 40 k-points, spin-polarised): 3.0 h on 16 vCPUs (AMD EPYC).", "r²SCAN single point with Berry-phase polarisation, 67 runs (44 atoms, 128 k-points, spin-polarised): 12 to 28 min each on 16 vCPUs (AMD EPYC), summing to 21 h.", "HSE06 single point (44 atoms, 16 k-points, spin-polarised): 2.7 min on 16 vCPUs (AMD EPYC).", "HSE06 DFPT permittivity and Born charges with their ground state (44 atoms, 16 k-points, spin-polarised): 2.4 h on 32 vCPUs (AMD EPYC).", "Together these used 468 vCPU-hours."]}}